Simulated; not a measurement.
{"material": "amorphous La₆₆Hf₂₂Ti₁₂ oxide", "family": "amorphous high-κ oxides", "design": {"base": "La", "second": "Ti", "second_percent": 12, "third": "Hf", "third_percent": 22, "fourth": null, "fourth_percent": 0, "nitrogen": 0}, "nominal_atomic_percent": {"Hf": 8.24, "La": 24.72, "O": 62.55, "Ti": 4.49}, "method": "One cell of this glass, which learned potentials quenched from the melt and DFT then relaxed. One cell's values scatter about the glass's. Springs kept the hot anions from pairing. So fast a quench leaves more disorder than a real glass has, and the composition may really crystallise or unmix. VASP then calculated the cells in r²SCAN+rVV10 at one k-point, without spin. A cell counts as relaxed if no force is over 0.15 eV/Å. A learned potential proposes how the ions follow a strain or a field, and directions in which it slides are pinned. That can leave one cell's modulus a fifth too high. The moduli are Voigt's averages, an upper bound. Neighbours are counted within 1.32 times the cation's usual distance to its three nearest anions, and their means are over the cations. The mean bond length averages each kind of bond's median. The formation energy is from the elements' crystals and molecules, whose runs had their own cutoff and k-meshes, with no correction. The electrons' responses are plain r²SCAN's. The spectrum is of independent electrons on a finer mesh, with the empty bands raised by HSE06's shift. Tauc's line is fitted where α is 30,000 to 200,000 per cm, and no gap is given where it ends well below the cells' lowest transitions. The index is at 633 nm, from ε∞ in a finite field, with that spectrum's dispersion.", "check_against_measurements": {"summary": "Against measurements on dense films and bulk glasses of oxides and oxynitrides, this method's mean error, and its root-mean-square error in a change, were: density 1% low and 5% (45 cases); Young's modulus 18% low and 21% (29 cases); index 1% high and 3% (34 cases); dielectric constant κ 3% low and 37% (76 cases); Tauc gap 13% low and 23% (31 cases, and 1 with no value). Over amorphous materials of all sorts, they were 1% high and 2% for 50 bond lengths, and 1% high and 13% for 53 coordination numbers. No formation energy or thermal conductivity was compared.", "properties": {"density": {"bar": "met", "least_change_taken_as_resolved": "12%"}, "Young's modulus": {"bar": "missed, with an error in a change of 21% (23% among films), against a bar of 11% and 64% for predicting no change", "least_change_taken_as_resolved": "26%"}, "refractive index": {"bar": "missed, with an error in a change of 4.1% among films, against a bar of 3.5% and 19% for predicting no change", "least_change_taken_as_resolved": "7%"}, "dielectric constant κ": {"bar": "missed, with an error in a change of 37% (45% among films), against a bar of 15% and 90% for predicting no change", "least_change_taken_as_resolved": "57%"}, "Tauc gap": {"bar": "missed, with an error in a change of 23%, against a bar of 9% and 39% for predicting no change", "least_change_taken_as_resolved": "26%"}, "mean bond length": {"bar": "missed, with an error in a change of 2.7% among films, against a bar of 2% and 22% for predicting no change", "least_change_taken_as_resolved": "4%"}, "mean coordination number": {"bar": "missed, with an error in a change of 13% (15% among films), against a bar of 10% and 69% for predicting no change", "least_change_taken_as_resolved": "17%"}}}, "known_limit": "In the comparison with measurements, five of nine films with much La or Zr had a calculated κ of 1.6 to 1.8 times the measured one, though two of LaLuO₃ had a third too little. So a rise in κ that comes from adding either may not be real.", "atoms_in_the_cell": {"Hf": 8, "La": 24, "O": 60, "Ti": 4}, "density_g_per_cm3": 6.732, "youngs_modulus_gpa": 99.524, "mean_coordination": 6.667, "mean_bond_length_angstrom": 2.354, "formation_energy_ev_per_atom": -3.719, "bulk_modulus_gpa": 102.679, "shear_modulus_gpa": 37.179, "failures": [], "structure_from_the_learned_potential": {"cubic_cell_side_angstrom": 11.355, "positions_angstrom": {"Hf": [[2.567, 7.607, 10.025], [2.403, 3.825, 4.731], [5.686, 3.985, 7.216], [9.436, 8.58, 5.069], [3.009, 9.376, 3.913], [10.302, 0.819, 10.63], [5.15, 9.179, 8.82], [9.001, 4.348, 1.347]], "La": [[5.943, 5.602, 4.053], [0.343, 9.586, 1.713], [7.96, 6.84, 7.415], [6.056, 6.324, 10.799], [2.165, 11.059, 10.1], [5.645, 1.218, 9.542], [8.361, 9.427, 10.244], [8.508, 3.636, 9.187], [0.186, 5.222, 7.351], [4.822, 1.225, 4.892], [8.865, 0.319, 3.372], [8.741, 3.602, 4.99], [0.448, 0.712, 5.422], [8.221, 7.571, 2.088], [2.536, 2.252, 7.825], [3.385, 6.337, 1.749], [1.272, 1.944, 2.096], [3.403, 7.037, 6.62], [0.267, 6.237, 3.657], [10.805, 6.794, 10.886], [8.266, 0.142, 7.08], [5.021, 9.988, 1.164], [6.254, 9.199, 4.984], [0.044, 8.985, 7.829]], "O": [[6.67, 10.64, 8.685], [1.785, 6.315, 11.284], [1.778, 3.454, 0.331], [8.339, 1.376, 10.055], [7.518, 3.438, 0.054], [4.493, 3.444, 8.835], [1.787, 7.883, 2.961], [1.07, 2.978, 6.259], [9.687, 7.774, 8.958], [3.674, 4.926, 3.624], [6.902, 8.788, 0.581], [3.917, 3.259, 6.169], [10.498, 7.213, 6.117], [8.171, 9.534, 3.588], [4.271, 7.192, 8.926], [1.156, 8.981, 10.638], [10.415, 10.193, 5.87], [4.509, 10.524, 10.262], [4.332, 4.752, 0.049], [1.722, 5.62, 5.599], [6.945, 0.221, 5.216], [9.806, 8.581, 0.592], [8.405, 2.41, 2.311], [0.279, 1.956, 9.439], [1.904, 4.101, 9.219], [9.103, 0.202, 0.85], [1.481, 11.286, 7.57], [10.361, 8.104, 3.332], [11.262, 0.229, 3.207], [5.826, 6.507, 1.92], [4.847, 10.416, 3.557], [6.832, 5.057, 8.664], [2.131, 8.916, 5.88], [6.251, 0.815, 0.643], [6.759, 7.995, 9.19], [4.014, 7.99, 0.124], [8.09, 9.163, 6.619], [0.732, 3.79, 3.541], [2.611, 10.266, 2.091], [6.5, 3.545, 5.279], [5.515, 5.867, 6.425], [4.748, 9.226, 6.849], [9.561, 1.512, 5.403], [8.33, 5.048, 3.085], [7.768, 7.19, 4.863], [2.864, 2.088, 3.754], [9.231, 4.656, 7.002], [6.945, 2.398, 7.759], [4.293, 7.852, 4.293], [4.154, 0.495, 7.421], [8.405, 5.916, 0.163], [10.331, 2.859, 0.219], [10.672, 4.738, 9.604], [0.572, 0.291, 0.359], [2.883, 9.35, 8.576], [3.409, 1.785, 10.433], [10.647, 5.505, 1.573], [2.863, 11.142, 5.155], [1.349, 7.016, 8.379], [10.211, 10.759, 9.222]], "Ti": [[3.32, 3.661, 10.446], [7.801, 1.676, 0.616], [0.424, 3.5, 10.414], [3.029, 10.381, 6.901]]}}, "structure_relaxed_by_dft": {"cubic_cell_side_angstrom": 11.341, "positions_angstrom": {"Hf": [[2.569, 7.581, 9.977], [2.392, 3.816, 4.742], [5.676, 3.974, 7.218], [9.428, 8.575, 5.068], [3.014, 9.374, 3.907], [10.293, 0.836, 10.597], [5.147, 9.18, 8.814], [8.969, 4.316, 1.349]], "La": [[5.914, 5.577, 4.038], [0.333, 9.575, 1.703], [7.927, 6.826, 7.391], [6.046, 6.332, 10.775], [2.191, 11.026, 10.148], [5.654, 1.227, 9.553], [8.361, 9.407, 10.218], [8.479, 3.678, 9.234], [0.172, 5.215, 7.332], [4.829, 1.244, 4.918], [8.865, 0.315, 3.384], [8.695, 3.585, 4.997], [0.461, 0.721, 5.422], [8.239, 7.535, 2.082], [2.524, 2.241, 7.848], [3.37, 6.342, 1.732], [1.243, 1.976, 2.099], [3.413, 7.028, 6.592], [0.27, 6.252, 3.686], [10.792, 6.771, 10.856], [8.278, 0.144, 7.101], [5.039, 9.954, 1.171], [6.255, 9.196, 4.975], [0.069, 8.986, 7.827]], "O": [[6.662, 10.635, 8.682], [1.78, 6.29, 11.251], [1.778, 3.466, 0.342], [8.325, 1.382, 10.037], [7.47, 3.394, 0.083], [4.486, 3.451, 8.835], [1.792, 7.87, 2.966], [1.064, 2.98, 6.265], [9.679, 7.754, 8.932], [3.646, 4.927, 3.609], [6.903, 8.744, 0.561], [3.895, 3.281, 6.178], [10.484, 7.194, 6.082], [8.154, 9.518, 3.567], [4.265, 7.165, 8.864], [1.117, 8.935, 10.573], [10.394, 10.186, 5.876], [4.531, 10.527, 10.268], [4.333, 4.762, 0.058], [1.727, 5.62, 5.59], [6.945, 0.233, 5.206], [9.8, 8.552, 0.586], [8.419, 2.381, 2.313], [0.322, 1.947, 9.442], [1.905, 4.111, 9.206], [9.114, 0.185, 0.832], [1.494, 11.269, 7.574], [10.366, 8.139, 3.333], [11.26, 0.228, 3.206], [5.799, 6.529, 1.934], [4.834, 10.421, 3.555], [6.798, 5.059, 8.671], [2.13, 8.916, 5.878], [6.246, 0.772, 0.674], [6.748, 7.989, 9.154], [4.028, 7.971, 0.065], [8.076, 9.164, 6.612], [0.707, 3.795, 3.553], [2.645, 10.198, 2.028], [6.445, 3.496, 5.259], [5.544, 5.86, 6.416], [4.75, 9.239, 6.84], [9.568, 1.521, 5.392], [8.251, 5.014, 3.069], [7.768, 7.185, 4.848], [2.828, 2.073, 3.769], [9.194, 4.654, 6.99], [6.946, 2.409, 7.755], [4.291, 7.854, 4.3], [4.164, 0.513, 7.406], [8.391, 5.845, 0.106], [10.311, 2.867, 0.203], [10.653, 4.724, 9.561], [0.558, 0.288, 0.366], [2.906, 9.338, 8.592], [3.4, 1.791, 10.424], [10.571, 5.531, 1.613], [2.863, 11.128, 5.153], [1.354, 6.993, 8.35], [10.175, 10.77, 9.176]], "Ti": [[3.323, 3.671, 10.442], [7.793, 1.634, 0.63], [0.446, 3.51, 10.388], [3.037, 10.383, 6.9]]}}, "run_times": ["melt and quench on the learned potential PET-MAD-S 1.6 (with VASP's single points, to correct its pressure), 6 runs (96 to 99 atoms): 12,575 to 30,314 s each on 4 vCPUs (AMD EPYC).", "r²SCAN+rVV10 relaxation in VASP, 6 runs (96 to 99 atoms): 615 to 9,374 s each on 16 vCPUs (AMD EPYC).", "r²SCAN response to a field in VASP, 4 runs (96 to 99 atoms): 2,366 to 2,848 s each on 16 vCPUs (AMD EPYC).", "r²SCAN+rVV10 force constants in VASP, 4 runs (96 to 99 atoms): 557 to 1,408 s each on 16 vCPUs (AMD EPYC).", "r²SCAN+rVV10 elastic constants in VASP, 6 runs (96 to 99 atoms): 1,670 to 3,568 s each on 16 vCPUs (AMD EPYC, Intel Xeon).", "HSE06 levels in VASP, 4 runs (96 to 99 atoms): 329 to 550 s each on 16 vCPUs (AMD EPYC, Intel Xeon).", "r²SCAN optical spectrum in VASP, 4 runs (96 to 99 atoms): 922 to 1,952 s each on 16 vCPUs (AMD EPYC)."]}